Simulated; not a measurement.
{"molecule": "Ru(dmae)2", "what": "How bis(2-dimethylaminoethoxo)ruthenium ionises, takes up an electron and breaks into ions, in the gas", "formula": "C8H20N2O2Ru", "ligands": {"dmae": "2-dimethylaminoethoxo"}, "about": "Each species is calculated as one molecule in vacuum, in its lowest form found. Molecules are chosen to fill series, and some have never been made.", "series": ["The ions of M(dmae)2, in the gas", "The ions of RuX2, in the gas", "Ions by the loss of dmae from M(dmae)2, in the gas", "Ions by the loss of X from RuX2, in the gas"], "method": {"program": "PySCF 2.15.1, with density fitting. Our own code converges most of its orbitals, by direct minimisation, moves the atoms, and does some of its sums in a faster order.", "structures": "Relaxed in ωB97X-D3(BJ) and def2-TZVP (def2-SVP on C and H past 12 atoms), with core potentials beyond Kr, and with diffuse s and p functions for an anion. Differences of its forces gave the harmonic vibrations. Hirshfeld's charges and spins rest on spherical, spin-restricted Hartree–Fock atoms in their ground configurations, with fractional fillings.", "search": "A neutral's shapes, conformers and spins were searched with the learned potential OrbMol-v2, and then with DFT. Each ion was relaxed in its likely spins, first in def2-SVP, from the neutral's structure, from forms that the potential proposed and, with up to 8 atoms, from stretched and bent ones. It's the lowest form that any start reached, even if its bonds changed. Other isomers weren't searched for, and may lie lower. dmae⁺ was also given a start with a hydrogen moved on to its N. For dmae⁺, a low form with other bonds that the search had passed over was then tried in ωB97M-V. Whatever its spin, such a further form is given only if, with the shared terms, it's over 0.05 eV below the first in ωB97M-V, and below it in another functional too.", "energies": "Differences of single points on those structures, with all electrons and scalar relativity (X2C), in x2c-TZVPPall with diffuse s, p and d functions (on H, x2c-TZVPall with a diffuse s). Each electronic state is the lowest found in ωB97X-D3(BJ), and the other methods start from it. Open shells are unrestricted, and so is a singlet where that was found to lower it. The main method is ωB97M-V, whose VV10 term is added after convergence, and B2GP-PLYP is a double hybrid. Each species has the spin that is lowest in ωB97M-V, unless all three other functionals put another lower. PBE0, and r²SCAN more so, tend to spread a hole or an extra electron too widely, which makes such ions too stable. An anion counts only if it holds its electron, in ωB97M-V and at its own structure, since the energy of one that doesn't depends on the basis.", "shared_terms": "Every method's value includes the same spin–orbit shift, from two-component X2C with Boettger's screening, in a split-valence basis, with 30% exact and 70% non-collinear Slater exchange, whose spin part is scaled where a transition metal's spin would otherwise change. In tests that scaling itself lowered a state by up to 0.14 eV (2% of an ionisation energy), and which states had it isn't recorded. The shift can also miss much of a degenerate level's lowering, which matters most in small radicals of heavy metals. Adiabatic values and thresholds are for 0 K, with the same unscaled zero-point energies. Vertical ones have none. An affinity is positive where the anion lies below the neutral.", "neutrals_whose_search_was_refined_in_PBE0-D3(BJ)_in_dft": ["Ru(dmae)2", "Ru(dmae)", "dmae"]}, "checks_against_measurements": ["On 24 measured vertical ionisation energies of transition metals' compounds (d⁰ and d¹⁰ halides and oxides, metallocenes and two carbonyls), ωB97M-V is off by a mean of 0.22 eV (2.3%), which passes the limit of 5% that was set beforehand, as do its trends. It had no case like this one, so this counts as unchecked.", "On 23 measured adiabatic ionisation energies of transition metals' compounds (small oxides, carbonyls, Cp compounds and three monofluorides), ωB97M-V is off by a mean of 0.22 eV (2.9%), which passes the limit of 5% that was set beforehand, as do its trends. It had no case like this one, so this counts as unchecked.", "On 36 measured adiabatic electron affinities of transition metals' compounds (mostly oxides and carbonyls, with only two halides), ωB97M-V is off by a mean of 0.20 eV (9.8%), which passes the limit of 12% that was set beforehand, as do its trends. It had no case like this one, so this counts as unchecked.", "On 14 measured vertical detachment energies (two thirds of them of metal halides' closed-shell anions), ωB97M-V is off by a mean of 0.13 eV (2.7%), but that is too few to judge. It gave no value for 1 more. Its mean signed error is -2.0%, and its largest is 0.22 eV. Its differences between related molecules are 17% off, and 5 of the 5 that are clearly not zero have the right sign. The other methods' mean errors are PBE0-D3(BJ) 11.1% on 14, r²SCAN-D4 15.0% on 14, B2GP-PLYP-D3(BJ) 5.4% on 14, CCSD(T) 1.2% on 14.", "On 16 measured thresholds of dissociative ionisation (of halomethanes, three hydrides and three carbonyls), ωB97M-V is off by a mean of 0.25 eV (2.1%), which passes the limit of 3% that was set beforehand, as do its trends. It had no case like this one, so this counts as unchecked.", "Vertical affinities and the other thresholds have no check of their own."], "check_of_the_search": "120 of these molecules, of up to 25 atoms, were drawn at random and calculated again from other starts, with twice the search. Of 63 main-group ones, 59 kept their ionisation energies and adiabatic affinity within 0.05 eV (about 0.5% of an ionisation energy), and in 1 a value changed by over 0.2 eV or only one search found the ion. Of 57 with a transition metal, 54 kept their ionisation energies and adiabatic affinity within 0.05 eV (about 0.5% of an ionisation energy), and in none a value changed by over 0.2 eV or only one search found the ion.", "check_in_a_second_code": "Psi4 1.11 repeated ωB97M-V's single points for 56 small molecules drawn at random, from its own first guess and with no search for the electronic state. Of 99 adiabatic ionisation energies and affinities, 88 agree within 0.02 eV (about 0.2% of an ionisation energy, or 1% of an affinity), and 9 differ by over 0.1 eV. In 8 of those Psi4's total energies are the higher, as they would be if it stopped in a higher state. The median difference is 0.3 meV. ", "doubts": ["Some of these results are doubtful; see the notes after them."], "ionisation": {"vertical_ionisation_energy": {"eV": {"ωB97M-V": 6.15, "PBE0-D3(BJ)": 5.82, "r²SCAN-D4": 5.64, "B2GP-PLYP-D3(BJ)": 5.88}, "agreement": "They agree on its sign, and span 0.51 eV (8% of ωB97M-V's).", "of_which_eV": {"spin–orbit": 0.01}}, "adiabatic_ionisation_energy": {"eV": {"ωB97M-V": 5.91, "PBE0-D3(BJ)": 5.74, "r²SCAN-D4": 5.56, "B2GP-PLYP-D3(BJ)": 5.7}, "agreement": "They agree on its sign, and span 0.35 eV (6% of ωB97M-V's).", "of_which_eV": {"zero-point": 0.07, "spin–orbit": -0.01}}, "the_ion's_relaxation_from_the_neutral's_structure_in_ωB97M-V_eV": -0.29, "the_orbital_that_is_emptied_in_ωB97M-V": {"percent_on": {"Ru 4d": 89, "Ru 5s": 4}, "rms_radius_Å": 1.2, "without_that_electron_it_is_a": "quartet"}}, "attachment": {"adiabatic_electron_affinity": {"eV": {"ωB97M-V": 0.21, "PBE0-D3(BJ)": 0.16, "r²SCAN-D4": 0.29, "B2GP-PLYP-D3(BJ)": 0.33}, "agreement": "They agree on its sign, and span 0.17 eV (81% of ωB97M-V's).", "of_which_eV": {"zero-point": 0.11, "spin–orbit": -0.02}}, "anion's_vertical_detachment_energy": {"eV": {"ωB97M-V": 0.25, "PBE0-D3(BJ)": 0.2, "r²SCAN-D4": 0.34, "B2GP-PLYP-D3(BJ)": 0.4}, "agreement": "They agree on its sign, and span 0.20 eV (80% of ωB97M-V's).", "of_which_eV": {"spin–orbit": -0.02}}, "the_extra_electron's_orbital_in_the_relaxed_anion_in_ωB97M-V": {"percent_on": {"Ru 4d": 72, "Ru 5s": 18}, "rms_radius_Å": 1.7, "without_that_electron_it_is_a": "triplet"}, "notes": ["At the neutral's structure, Ru(dmae)2⁻ isn't bound in these calculations, so no vertical affinity is given."]}, "breaking": {"a_threshold_is": "The least energy that an electron has to bring, for two parts at rest in their lowest forms. An ion can appear later than that, since no barrier or rate of breaking is calculated, and attachment happens only at the molecule's resonances, which aren't calculated either. A negative threshold means that the step gives out energy. To break a bond into neutrals or an ion pair, an electron usually has to excite the molecule first, which can take several eV more than the energy given. Only the breaks that are listed were calculated, and another, such as one within a ligand or the loss of H2 or HX, may need less.", "breaks": [{"parts": [{"species": "Ru(dmae)", "name": "(2-dimethylaminoethoxo)ruthenium", "spins": {"Ru(dmae)": "doublet", "Ru(dmae)⁺": "triplet", "Ru(dmae)⁻": "quintet"}, "in_ωB97M-V_eV": {"adiabatic ionisation energy": 5.7, "adiabatic electron affinity": 0.4}}, {"species": "dmae", "name": "2-dimethylaminoethoxyl radical", "spins": {"dmae": "doublet", "dmae⁺": "singlet", "dmae⁻": "singlet"}, "in_ωB97M-V_eV": {"adiabatic ionisation energy, to dmae⁺ (rearranged)": 4.69, "adiabatic electron affinity": 1.74}, "notes": ["dmae⁺ has 1 stretched or broken C–H bond (2.31 Å) and 1 new N–H contact at a bonding distance (1.03 Å).", "In the search's def2-SVP, the lowest form with the neutral's bonds is a triplet 3.1 eV higher, which may not be a minimum."]}], "thresholds": [{"bond dissociation energy at 0 K": "Ru(dmae)2 → Ru(dmae) + dmae", "eV": {"ωB97M-V": 5.14, "PBE0-D3(BJ)": 4.99, "r²SCAN-D4": 4.89, "B2GP-PLYP-D3(BJ)": 5.38}, "agreement": "They agree on its sign, and span 0.49 eV (10% of ωB97M-V's).", "of_which_eV": {"zero-point": -0.15, "spin–orbit": -0.03}}, {"dissociative ionisation": "e⁻ + Ru(dmae)2 → Ru(dmae)⁺ + dmae + 2 e⁻", "eV": {"ωB97M-V": 10.84, "PBE0-D3(BJ)": 10.55, "r²SCAN-D4": 10.5, "B2GP-PLYP-D3(BJ)": 10.99}, "agreement": "They agree on its sign, and span 0.49 eV (5% of ωB97M-V's).", "of_which_eV": {"zero-point": -0.13, "spin–orbit": -0.01}, "dissociation_energy_of_Ru(dmae)2⁺_into_these_in_ωB97M-V_eV": 4.93}, {"dissociative ionisation": "e⁻ + Ru(dmae)2 → Ru(dmae) + dmae⁺ (rearranged) + 2 e⁻", "eV": {"ωB97M-V": 9.82, "PBE0-D3(BJ)": 9.88, "r²SCAN-D4": 9.95, "B2GP-PLYP-D3(BJ)": 9.94}, "agreement": "They agree on its sign, and span 0.13 eV (1% of ωB97M-V's).", "of_which_eV": {"zero-point": -0.02, "spin–orbit": -0.03}, "dissociation_energy_of_Ru(dmae)2⁺_into_these_in_ωB97M-V_eV": 3.91}, {"dissociative attachment": "e⁻ + Ru(dmae)2 → Ru(dmae)⁻ + dmae", "eV": {"ωB97M-V": 4.73, "PBE0-D3(BJ)": 4.43, "r²SCAN-D4": 4.28, "B2GP-PLYP-D3(BJ)": 4.88}, "agreement": "They agree on its sign, and span 0.60 eV (13% of ωB97M-V's).", "of_which_eV": {"zero-point": -0.23, "spin–orbit": -0.01}, "dissociation_energy_of_Ru(dmae)2⁻_into_these_in_ωB97M-V_eV": 4.94}, {"dissociative attachment": "e⁻ + Ru(dmae)2 → Ru(dmae) + dmae⁻", "eV": {"ωB97M-V": 3.4, "PBE0-D3(BJ)": 3.42, "r²SCAN-D4": 3.39, "B2GP-PLYP-D3(BJ)": 3.56}, "agreement": "They agree on its sign, and span 0.17 eV (5% of ωB97M-V's).", "of_which_eV": {"zero-point": -0.2, "spin–orbit": -0.03}, "dissociation_energy_of_Ru(dmae)2⁻_into_these_in_ωB97M-V_eV": 3.61}, {"ion pair": "e⁻ + Ru(dmae)2 → Ru(dmae)⁺ + dmae⁻ + e⁻", "eV": {"ωB97M-V": 9.1, "PBE0-D3(BJ)": 8.99, "r²SCAN-D4": 9.0, "B2GP-PLYP-D3(BJ)": 9.17}, "agreement": "They agree on its sign, and span 0.18 eV (2% of ωB97M-V's).", "of_which_eV": {"zero-point": -0.17, "spin–orbit": -0.01}}]}], "notes": ["In ωB97M-V the lowest dissociative ionisation here is e⁻ + Ru(dmae)2 → Ru(dmae) + dmae⁺ (rearranged) + 2 e⁻, at 9.82 eV. It's the lowest in the other methods too.", "Of the thresholds given, the lowest whose ion keeps its own bonds is e⁻ + Ru(dmae)2 → Ru(dmae)⁺ + dmae + 2 e⁻, at 10.84 eV.", "In ωB97M-V the lowest dissociative attachment here is e⁻ + Ru(dmae)2 → Ru(dmae) + dmae⁻, at 3.40 eV. It's the lowest in the other methods too."]}, "structures": [{"species": "Ru(dmae)2", "spin": "triplet", "⟨S²⟩_in_ωB97M-V": 2.01, "spins_relaxed": ["singlet", "triplet"], "electronic_energies_of_other_low_spins_over_this_one_eV": {"singlet": {"ωB97M-V": 0.09, "PBE0-D3(BJ)": 0.11, "r²SCAN-D4": 0.03, "B2GP-PLYP-D3(BJ)": 0.13, "note": "This is a mixture of spins (⟨S²⟩ is 0.57 in ωB97M-V), so the pure singlet's gap may differ much."}}, "in_ωB97X-D3(BJ)": {"parts": [{"part": "Ru", "count": 1, "Hirshfeld_charge_e": 0.34, "Hirshfeld_spin": 1.71}, {"part": "dmae", "count": 2, "distances_Å": {"Ru–O": 1.973, "Ru–N": 2.126}, "Hirshfeld_charge_e": -0.17, "Hirshfeld_spin": 0.15}], "angles_degrees": {"N–Ru–N": [179], "N–Ru–O": [84, 96], "O–Ru–O": [176]}, "zero_point_energy_eV": 7.974, "atoms_Å": "Ru 0.000 0.000 0.000; O 1.575 0.415 1.114; C 2.431 -0.671 1.304; C 2.406 -1.579 0.076; N 0.998 -1.852 -0.311; C 0.894 -2.269 -1.716; C 0.387 -2.874 0.552; H 2.149 -1.254 2.208; H 3.476 -0.338 1.469; H 2.865 -1.039 -0.766; H 2.961 -2.525 0.229; H -0.169 -2.373 -1.974; H 1.425 -3.224 -1.890; H 1.330 -1.491 -2.357; H 0.463 -2.565 1.603; H -0.675 -2.968 0.288; H 0.887 -3.853 0.425; O -1.631 -0.463 -1.009; C -2.656 0.477 -0.882; C -2.065 1.875 -0.711; N -1.008 1.842 0.332; C -1.581 1.836 1.687; C -0.079 2.974 0.198; H -3.311 0.484 -1.777; H -3.317 0.241 -0.020; H -1.571 2.163 -1.651; H -2.830 2.639 -0.469; H -2.123 2.778 1.894; H -0.766 1.713 2.413; H -2.275 0.992 1.791; H 0.728 2.855 0.933; H 0.364 2.959 -0.807; H -0.598 3.938 0.353"}}, {"species": "Ru(dmae)2⁺", "spin": "doublet", "⟨S²⟩_in_ωB97M-V": 0.76, "spins_relaxed": ["doublet", "quartet", "sextet"], "electronic_energies_of_other_low_spins_over_this_one_eV": {"quartet": {"ωB97M-V": 0.09, "PBE0-D3(BJ)": -0.04, "r²SCAN-D4": -0.01, "B2GP-PLYP-D3(BJ)": 0.03}}, "starts_relaxed": {"by the learned potential": 44, "by DFT": 6}, "in_ωB97X-D3(BJ)": {"parts": [{"part": "Ru", "count": 1, "Hirshfeld_charge_e": 0.57, "Hirshfeld_spin": 0.86}, {"part": "dmae", "count": 2, "distances_Å": {"Ru–O": 1.835, "Ru–N": 2.125}, "Hirshfeld_charge_e": 0.22, "Hirshfeld_spin": 0.07}], "angles_degrees": {"N–Ru–N": [176], "N–Ru–O": [84, 95], "O–Ru–O": [146]}, "zero_point_energy_eV": 8.049, "atoms_Å": "Ru 0.000 0.000 0.000; O 1.177 0.248 1.385; C 1.931 -0.889 1.806; C 2.246 -1.711 0.570; N 0.991 -1.867 -0.219; C 1.286 -2.169 -1.635; C 0.147 -2.945 0.347; H 1.352 -1.454 2.555; H 2.853 -0.534 2.293; H 2.961 -1.157 -0.056; H 2.683 -2.695 0.810; H 0.340 -2.249 -2.188; H 1.839 -3.119 -1.726; H 1.891 -1.359 -2.067; H -0.084 -2.728 1.398; H -0.794 -2.996 -0.213; H 0.673 -3.912 0.284; O -1.640 -0.643 -0.512; C -2.776 0.167 -0.210; C -2.356 1.618 -0.364; N -1.061 1.807 0.350; C -1.286 1.977 1.805; C -0.332 2.982 -0.173; H -3.584 -0.089 -0.911; H -3.129 -0.065 0.809; H -2.178 1.827 -1.429; H -3.116 2.326 0.008; H -1.878 2.887 1.995; H -0.316 2.051 2.312; H -1.822 1.107 2.205; H 0.626 3.073 0.358; H -0.141 2.849 -1.247; H -0.917 3.904 -0.022"}}, {"species": "Ru(dmae)2⁻", "spin": "doublet", "⟨S²⟩_in_ωB97M-V": 0.76, "spins_relaxed": ["doublet", "quartet"], "starts_relaxed": {"by the learned potential": 28, "by DFT": 3}, "in_ωB97X-D3(BJ)": {"parts": [{"part": "Ru", "count": 1, "Hirshfeld_charge_e": 0.06, "Hirshfeld_spin": 0.9}, {"part": "dmae", "count": 2, "distances_Å": {"Ru–O": 2.056, "Ru–N": 2.14}, "Hirshfeld_charge_e": -0.53, "Hirshfeld_spin": 0.05}], "angles_degrees": {"N–Ru–N": [180], "N–Ru–O": [84, 96], "O–Ru–O": [178]}, "zero_point_energy_eV": 7.868, "atoms_Å": "Ru 0.000 0.000 0.000; O -1.677 -0.968 -0.691; C -1.419 -2.303 -0.917; C 0.036 -2.532 -1.346; N 0.962 -1.868 -0.407; C 1.106 -2.623 0.839; C 2.280 -1.651 -1.000; H -2.061 -2.727 -1.731; H -1.632 -2.940 -0.021; H 0.280 -3.616 -1.442; H 0.182 -2.050 -2.324; H 0.121 -2.768 1.298; H 1.723 -2.036 1.533; H 1.582 -3.615 0.656; H 2.877 -1.042 -0.307; H 2.161 -1.079 -1.930; H 2.796 -2.615 -1.214; O 1.660 0.944 0.762; C 1.334 2.181 1.274; C 0.164 2.817 0.512; N -0.961 1.868 0.408; C -1.878 2.224 -0.674; C -1.706 1.769 1.664; H 2.186 2.904 1.212; H 1.071 2.139 2.362; H -0.167 3.776 0.976; H 0.500 3.021 -0.515; H -2.615 1.416 -0.784; H -1.311 2.289 -1.612; H -2.390 3.192 -0.475; H -2.464 0.981 1.559; H -2.199 2.737 1.917; H -1.026 1.480 2.474"}}], "notes_on_the_results": {"doubts": ["The singlet of Ru(dmae)2 lies too close to its triplet to be sure of its spin.", "The methods disagree on the spin of Ru(dmae)2⁺: the quartet is lower in PBE0-D3(BJ), by up to 0.04 eV. The relaxed Ru(dmae)2⁺ is taken as the doublet in every method.", "In the reference determinant of B2GP-PLYP-D3(BJ), Ru(dmae)2⁺ is a mixture of spins (⟨S²⟩ is 0.93, against 0.75 for a pure doublet), which makes B2GP-PLYP-D3(BJ) less sure.", "The quartet of Ru(dmae) lies too close to its doublet to be sure of its spin.", "In the reference determinant of B2GP-PLYP-D3(BJ), Ru(dmae) is a mixture of spins (⟨S²⟩ is 1.03, against 0.75 for a pure doublet), which makes B2GP-PLYP-D3(BJ) less sure."]}, "run_times": ["ωB97X-D3(BJ) relaxations of a neutral species, with its vibrations, and its single points in four functionals and with spin–orbit coupling, and its ions at that structure, its Hartree–Fock orbitals and its dipole in small fields, in PySCF (33 atoms): 7,000 s on 16 vCPUs (AMD EPYC).", "search over the ions' shapes, conformers and spins, with the learned potential OrbMol-v2, 3 runs (16 to 33 atoms): 69 to 324 s each on 4 vCPUs (AMD EPYC).", "ωB97X-D3(BJ) relaxations of a cation, with its vibrations, and its single points in four functionals and with spin–orbit coupling, in PySCF (33 atoms): 5,985 s on 16 vCPUs (AMD EPYC).", "ωB97X-D3(BJ) relaxations of an anion, with its vibrations, and its single points in four functionals and with spin–orbit coupling, in PySCF (33 atoms): 5,421 s on 16 vCPUs (AMD EPYC).", "ωB97X-D3(BJ) relaxations of a neutral species, with its vibrations, and its single points in four functionals and with spin–orbit coupling, and its ions at that structure, its Hartree–Fock orbitals and its dipole in small fields, in PySCF, 2 runs (16 to 17 atoms): 694 to 2,709 s each on 8 vCPUs (AMD EPYC).", "ωB97X-D3(BJ) relaxations of a cation, with its vibrations, and its single points in four functionals and with spin–orbit coupling, in PySCF, 2 runs (16 to 17 atoms): 469 to 1,624 s each on 8 vCPUs (AMD EPYC, Intel Xeon).", "ωB97X-D3(BJ) relaxations of an anion, with its vibrations, and its single points in four functionals and with spin–orbit coupling, in PySCF, 2 runs (16 to 17 atoms): 386 to 3,126 s each on 8 vCPUs (AMD EPYC, Intel Xeon).", "ωB97X-D3(BJ) relaxations of a cation, with a single point in ωB97M-V, in PySCF (16 atoms): 28 s on 4 vCPUs (AMD EPYC)."]}